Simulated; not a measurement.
{"formula": "SmCoO3", "space_group": "Pnma", "property": "electric field gradients and quadrupole couplings", "method": {"name": "r²SCAN+U (U = 2.3 eV on Co)", "program": "our DFT code", "known_error": "In our tests on 74 crystals, none a known magnet or with a U, 83 quadrupole couplings lay typically 10% from the measured ones, but small ones can be far off, and in four salts with nearly degenerate d orbitals Fe's Mössbauer splittings were mostly 1.6 to 3 times too large."}, "notes": ["The gradients are for atoms at rest. Vzz is the tensor's principal value of largest size. A coupling is the size of eQVzz/h, for the isotope's tabulated quadrupole moment Q (Stone, IAEA, INDC(NDS)-0833, 2021). A site's number counts its element's sites in the structure's order.", "Any hyperfine field from the 4f moments of Sm is left out.", "The remaining notes are on the crystal's structure and ground state.", "Sm is calculated as trivalent, with its 4f electrons held in the core, so their moment and levels are left out. Its PAW file is pslibrary's, regenerated with an added f projector that was set by agreement with VASP.", "Sm's empty 4f level may really lie below the conduction band, and narrow the gap.", "In a compound of low-spin Fe, Co or Ni without moments, the gap in r²SCAN+U can be too wide as well as too narrow."], "caution": "Some of these results are doubtful; see the notes after them.", "values": {"sites": {"Sm": {"Vzz_1e21_V_per_m2": null}, "Co": {"Vzz_1e21_V_per_m2": -0.67, "asymmetry": 0.83, "Vzz_axis": "at 38° to its shortest bond (to O)", "isotope": "59Co", "quadrupole_coupling_size_MHz": 6.81, "highest_NQR_line_MHz": 1.35}, "O1": {"Vzz_1e21_V_per_m2": 10.2, "asymmetry": 0.16, "isotope": "17O", "quadrupole_coupling_size_MHz": 6.28, "highest_NQR_line_MHz": 1.88}, "O2": {"Vzz_1e21_V_per_m2": 10.1, "asymmetry": 0.03, "isotope": "17O", "quadrupole_coupling_size_MHz": 6.27, "highest_NQR_line_MHz": 1.88}}}, "structure": {"cell": {"a": 5.359, "b": 7.49, "c": 5.271}, "sites": [["Sm", "4c", 0.0505, 0.25, 0.4888], ["Co", "4a", 0, 0, 0], ["O", "4c", 0.4858, 0.25, 0.5797], ["O", "8d", 0.2094, 0.5421, 0.7082]], "relaxed_in": "r²SCAN+U (U = 2.3 eV on Co)", "starting_structure": "a measured one from the Crystallography Open Database"}, "ground_state": {"method": "r²SCAN+U", "program": "our DFT code", "energy_above_hull_meV_per_atom": 0, "magnetic_order_without_4f_moments": "none"}, "notes_on_the_results": {"notes": ["In 10²¹ V/m², Vzz comes out as −12.1 (asymmetry 0.54) at Sm. That isn't given as a value, since the 4f electrons are frozen as a round shell, which leaves out their own gradient.", "By Löwdin's projections, Co's d orbitals hold 7.26 electrons, and dxy + dx²−y² − (dxz + dyz)/2 − dz² is −0.02, with z along the axis of Vzz. These counts move charge from anions to cations, so they compare only between sites with like neighbours, and to about 0.03 electron. A positive imbalance makes Vzz more positive, but uneven p orbitals, which aren't counted, often outweigh it.", "Where the asymmetry is near 1, Vzz's sign and axis say little."]}, "run_times": {"this_property": ["Our DFT code, r²SCAN+U single point with electric field gradients (20 atoms, 200 k-points): 28 s on 4 vCPUs (AMD EPYC).", "Our DFT code, r²SCAN+U single point (20 atoms, 200 k-points): 42 s on 4 vCPUs (AMD EPYC).", "Together these used 4.7 vCPU-minutes."]}}